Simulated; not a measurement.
{"formula": "Zn2SeS", "space_group": "R3m", "property": "a calculation that gave no result", "of": {"calculation": "a switching path"}, "method": {"name": "a switching path, for the crystal as relaxed in r²SCAN", "program": "The DFT code for the ground state"}, "notes": ["The remaining notes are on the crystal's structure and ground state.", "The gap in r²SCAN is typically 20 to 30% too narrow, by our tests."], "structure": {"cell": {"a": 3.908, "c": 19.163}, "sites": [["Zn", "3a", 0, 0, 0], ["Zn", "3a", 0, 0, 0.4926], ["Se", "3a", 0, 0, 0.6207], ["S", "3a", 0, 0, 0.1216]], "relaxed_in": "r²SCAN", "starting_structure": "a calculated one from the Materials Project"}, "ground_state": {"method": "r²SCAN", "program": "dft", "energy_above_hull_meV_per_atom": 13, "magnetic_order": "none"}, "notes_on_the_results": {"notes": ["The polarisation would be the change from a reference, a non-polar structure halfway to the reversed crystal, and each one that DFT was given couldn't be relaxed, or changed too far as it relaxed. The search found only far references, which take a large shear, or a shift of over 1.2 Å for some atom or 0.56 Å as a root mean square. A real crystal may well not switch by so long a route."]}, "run_times": {"this_calculation": ["The learned potential PET-OMat, screening of polarisation-switching paths (4 atoms, 2 paths): 10 s on 4 vCPUs (Intel Xeon).", "r²SCAN relaxation, 4 runs (4 atoms): from 13 s (490 k-points, 4 steps) to 30 s (500 k-points, 6 steps) on 4 vCPUs (AMD EPYC), summing to 77 s.", "r²SCAN relaxation, 2 runs (4 atoms, 2,916 k-points): 12 s (5 steps) and 19 s (4 steps) on 16 vCPUs (AMD EPYC).", "Together these used 14 vCPU-minutes."]}}